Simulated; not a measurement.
{"formula": "CsCoC4O4", "space_group": "I-4", "property": "electric field gradients and quadrupole couplings", "method": {"name": "r²SCAN", "program": "dft", "known_error": "In our tests on 74 crystals, 83 quadrupole couplings of various elements lay typically 10% from the measured ones, and within 25% four times in five, though small ones can be far off."}, "notes": ["The gradients are for atoms at rest. Vzz is the tensor's principal value of largest size. A coupling is the size of eQVzz/h, for the isotope's tabulated quadrupole moment Q (Stone, IAEA, INDC(NDS)-0833, 2021).", "The remaining notes are on the crystal's structure and ground state.", "The gap in r²SCAN is typically 20 to 30% too narrow, by our tests."], "structure": {"cell": {"a": 8.337, "c": 5.336}, "sites": [["Cs", "2a", 0, 0, 0], ["Co", "2c", 0, 0.5, 0.25], ["C", "8g", 0.0634, 0.3455, 0.445], ["O", "8g", 0.1054, 0.2431, 0.5771]], "relaxed_in": "r²SCAN", "starting_structure": "a calculated one from the Materials Project"}, "values": {"sites": {"Cs": {"Vzz_1e21_V_per_m2": -2.49, "asymmetry": 0.0, "isotope": "133Cs", "quadrupole_coupling_size_MHz": 0.206, "highest_NQR_line_MHz": 0.044}, "Co": {"Vzz_1e21_V_per_m2": 0.047, "asymmetry": 0.0, "Vzz_axis": "along c", "isotope": "59Co", "quadrupole_coupling_size_MHz": 0.48, "highest_NQR_line_MHz": 0.103}, "C": {"Vzz_1e21_V_per_m2": -6.46, "asymmetry": 0.02}, "O": {"Vzz_1e21_V_per_m2": -0.197, "asymmetry": 0.17, "isotope": "17O", "quadrupole_coupling_size_MHz": 0.122, "highest_NQR_line_MHz": 0.036}}}, "ground_state": {"method": "r²SCAN", "program": "dft", "energy_above_hull_meV_per_atom": 239, "magnetic_order": "none"}, "notes_on_the_results": {"notes": ["By Löwdin's projections, Co's d orbitals hold 7.76 electrons, and dxy + dx²−y² − (dxz + dyz)/2 − dz² is +0.03, with z along the axis of Vzz. These counts move charge from anions to cations, so they compare only between sites with like neighbours, and to about 0.03 electron. A positive imbalance makes Vzz more positive, but uneven p orbitals, which aren't counted, often outweigh it."]}, "run_times": {"this_property": ["r²SCAN single point with electric field gradients (10 atoms, 256 k-points): 14 s on 4 vCPUs (AMD EPYC).", "r²SCAN single point (10 atoms, 256 k-points): 22 s on 4 vCPUs (AMD EPYC).", "Together these used 2.4 vCPU-minutes."]}}